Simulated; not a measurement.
{"series": "Ir(EtCp)(cod)* (EtCp is ethylcyclopentadienyl, C7H9) (cod is 1,5-cyclooctadiene, C8H12), on the clean faces of conductors", "what_changes": "the face", "about": "These values are gathered from the members' own records, and the series may have further members that aren't given here. A pair of members is compared in the methods that have both. The methods disagree on it if two put it in opposite orders, each by more than any stated margin, and it's otherwise too close to tell if one is within that margin. Signs are counted likewise. A percentage is null where the mean size is within the margin. Agreement between methods doesn't show that they're right.", "quantities": [{"quantity": "the energy of Ir(EtCp)(cod)(g) → Ir(EtCp)(cod)*, in eV", "methods_and_checks": ["Plane-wave PAW DFT. rev-vdW-DF2 made the structures and vibrations, from starts that learned potentials proposed, and r²SCAN+rVV10, optB88-vdW and RPBE are single points on those structures. optB88-vdW is close kin to rev-vdW-DF2, so their agreement shows little, and RPBE has no dispersion, so it binds large fragments too weakly. A star marks what is adsorbed. Each fragment is alone in its cell on a clean face, where a film that grows is crowded and rough. Energies are electronic, with no zero-point energy unless they say so. Against 9 binding energies of H, O and small molecules on Ru, Rh and Ir, derived from measurements, the mean absolute error was 0.33 eV (29% of the mean size) in rev-vdW-DF2, 0.49 (43%) in r²SCAN+rVV10, 0.33 (29%) in optB88-vdW and 0.29 (25%) in RPBE. In rev-vdW-DF2, all of them were too strong. RPBE's error is mostly that of NH₃ and two alkanes, which it binds too weakly or not at all. In rev-vdW-DF2, 7 differences between them of over 0.2 eV (0.61 on average) were 25% off, and 100% had the right sign. So rev-vdW-DF2 missed our pass mark (0.2 eV and 25%, with differences under 50% off and 85% right in sign). Trends between faces are barely tested. No measured case had a halogen, a precursor or a large ligand, or was on Mo or a compound. In all 26 whole reactions that were checked against tabulated enthalpies (of metal halides, carbonyls and RuO₄), all four methods put the way from the gaseous precursor to the film too far uphill, by a mean 1.6 to 1.9 eV a molecule (47% to 57% of the mean size). Their spread doesn't show this error, and how it's shared among the steps is unknown."], "members": [{"member": "Ir(100)", "rev-vdW-DF2": -1.81, "r²SCAN+rVV10": -2.23, "optB88-vdW": -1.83, "RPBE": 0.14}, {"member": "Ir(111)", "rev-vdW-DF2": -1.34, "r²SCAN+rVV10": -1.66, "optB88-vdW": -1.46, "RPBE": 0.24}, {"member": "Ir(211)", "note": "It has a ring that lies on the slab, and holds its Ir by only one carbon, so it's well on the way to splitting.", "rev-vdW-DF2": -4.35, "r²SCAN+rVV10": -5.14, "optB88-vdW": -4.16, "RPBE": -0.61}, {"member": "IrAl(110)", "rev-vdW-DF2": -0.97, "r²SCAN+rVV10": -1.15, "optB88-vdW": -1.14, "RPBE": 0.47}, {"member": "IrSi(011)", "rev-vdW-DF2": -1.38, "r²SCAN+rVV10": -1.65, "optB88-vdW": -1.5, "RPBE": 0.66}], "agreement": {"margin": 0.05, "all methods but RPBE": {"on_each_member's_sign": {"agree": 5, "disagree": 0}, "on_each_pair's_order": {"agree": 9, "disagree": 0, "too_close_to_tell": 1}}, "all methods": {"on_each_member's_sign": {"agree": 1, "disagree": 4}, "on_each_pair's_order": {"agree": 8, "disagree": 1, "too_close_to_tell": 1}}, "r²SCAN+rVV10 against rev-vdW-DF2": {"on_each_member's_sign": {"agree": 5, "disagree": 0}, "on_each_pair's_order": {"agree": 9, "disagree": 0, "too_close_to_tell": 1}, "mean_difference": -0.396, "mean_absolute_difference_as_percent_of_the_mean_size": 20.1, "mean_absolute_difference_in_changes_between_members_as_percent_of_their_mean_size": 18.9}, "optB88-vdW against rev-vdW-DF2": {"on_each_member's_sign": {"agree": 5, "disagree": 0}, "on_each_pair's_order": {"agree": 9, "disagree": 0, "too_close_to_tell": 1}, "mean_difference": -0.048, "mean_absolute_difference_as_percent_of_the_mean_size": 6.3, "mean_absolute_difference_in_changes_between_members_as_percent_of_their_mean_size": 11.3}, "RPBE against rev-vdW-DF2": {"on_each_member's_sign": {"agree": 1, "disagree": 4}, "on_each_pair's_order": {"agree": 8, "disagree": 1, "too_close_to_tell": 1}, "mean_difference": 2.15, "mean_absolute_difference_as_percent_of_the_mean_size": 109.1, "mean_absolute_difference_in_changes_between_members_as_percent_of_their_mean_size": 70.0}}}]}